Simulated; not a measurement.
{"material": "amorphous SiO₂/largely crystalline HfO₂ with an oxide layer of 50% Ga and 50% Y", "family": "dipole layers between amorphous silica and largely crystalline hafnia", "design": {"dopant": "Ga", "codopant": "Y", "share": 50}, "added_cations_1e14_per_cm2": {"Ga": 3.63, "Y": 3.63}, "method": "Learned potentials made this structure. NEP89 quenched the two films, and PET-MAD relaxed them, and then, with every mass set to 25 u, melted the middle of the stack at 5000 K, held it at 3200 K for 4.5 ps, cooled it to 1400 K in 9 ps and then to 100 K, and relaxed it. r²SCAN at 500 eV (PAW, Γ point, dipole correction) then relaxed it for up to 12 steps, towards 0.12 eV/Å. Atoms tagged 0 stayed where the potentials put them, and those tagged 2 moved as one body. The undoped stacks' and crystalline oxides' values were calculated beforehand in the DFT code, with the same PAW files. A threshold shift is the vacuum step of a blank, which is the same stack with a layer of HfO₂, less this stack's.", "check_against_measurements": "This method missed its check: for six elements, differences between mean shifts were 0.32 V off, where 0.25 was allowed and predicting no change gives 0.44. That supports a large change's direction, and not its size. The other quantities are unchecked. No measured shift was compared for Ga. Measured with Y alone, in other stacks: −0.14 V for 0.1 nm of its oxide, and −0.22 V for 0.7 nm (Zheng et al., IEEE Transactions on Electron Devices, 2022).", "limits": "There is no silicon channel, gate metal or fixed charge, and the layer was put at the interface by hand. The potentials have no explicit long-range electrostatics. PET-MAD's energies favour large dipoles more than r²SCAN's do, so it probably exaggerates differences between layers. The slab's free faces can set its gap. The melt's height is fixed by an assumed volume for each oxide, which the added thickness mostly repeats.", "note": "This is one small glass. Its step scatters from glass to glass by 0.6 to 1.2 V, depending on the layer, so only the mean of many is a prediction. A state's shares are as the DFT code divides it among the atoms, and another division would give other shares.", "zero_of_the_shifts": "The blank only adds HfO₂ to HfO₂, which should shift nothing, yet its vacuum step lies 0.26 ± 0.05 V from that of the stack with no layer, for an unknown cause. So the zero of these shifts is unsure by about that much, and those from the blank were mostly more negative than the measured ones. This layer's mean shift is negative from the blank and positive from the stack with no layer, so the calculation doesn't show which way it moves a threshold.", "threshold_shift_of_all_cells_V": {"mean": -0.249, "standard_error": 0.071, "cells": 126, "mean_from_the_stack_with_no_layer": 0.009}, "r2SCAN": {"vacuum_step_hafnia_less_silica_eV": -0.84, "slab_gap_eV": 4.223, "highest_filled_state_shares": {"O": 0.96, "Si": 0.01, "Hf": 0.01, "Ga": 0.01, "Y": 0.01}, "lowest_empty_state_shares": {"O": 0.4, "Si": 0.0, "Hf": 0.6, "Ga": 0.0, "Y": 0.0}, "threshold_shift_V": -0.768, "largest_force_left_eV_per_angstrom": 0.062, "dopants": {"Ga": {"effective_coordination_number": 4.01, "oxygen_bond_angstrom": 1.858, "share_of_its_oxygens_on_Si": 0.44, "share_of_its_oxygens_on_Hf": 0.56}, "Y": {"effective_coordination_number": 5.51, "oxygen_bond_angstrom": 2.284, "share_of_its_oxygens_on_Si": 0.57, "share_of_its_oxygens_on_Hf": 0.57}}, "Si_O_Si_bridges": 39, "oxygens_on_one_Si": 18, "O_O_bonds": 0}, "structure_from_the_learned_potentials": {"cell_angstrom": [10.5, 10.5, 29.0], "elements": "O O O Si O Si O Si O O O Si Si O Si O Si O O Si O O O Si Si O O O Si Si O Si O Si O Si O Si O Si O O Si O Si O O O O Si O O O O O O O O O O Si O Si O Si O O O O O Si O Hf Hf O Hf O O O O O O Hf O Hf Hf O Hf O Hf O O O O O Hf Hf Hf O O Hf O Hf O O O O Hf Hf O O O Hf O O O Hf O O Hf O O O Hf O O O O O O Hf O Hf O O O Hf O O Hf O O Hf O O Ga O O O O Y Y O Ga O O O Ga O O Y O Ga Y", "tags": "11101001101000111110100100000011100101010110010010110101001111001000111022211212212212111122111211121212112121212212112221222121211121221212122111111111111111111111", "positions_angstrom": [[4.062, 9.581, 11.926], [4.473, 2.373, 12.279], [5.54, 10.196, 15.427], [3.048, 6.274, 8.618], [6.713, 4.483, 12.219], [3.704, 4.766, 6.152], [3.866, 1.414, 7.663], [4.19, 2.42, 10.686], [1.359, 9.527, 12.59], [5.513, 8.206, 5.538], [5.345, 3.477, 10.135], [8.765, 9.824, 6.47], [5.03, 0.634, 8.48], [2.208, 0.648, 5.714], [2.404, 4.716, 13.832], [6.601, 10.337, 12.003], [5.652, 7.313, 9.215], [1.952, 3.286, 14.434], [8.48, 1.637, 9.995], [8.962, 6.721, 6.662], [1.607, 5.011, 12.413], [8.94, 5.704, 7.941], [10.147, 10.12, 5.626], [1.607, 6.266, 11.332], [7.987, 1.631, 8.457], [7.657, 6.452, 5.691], [0.04, 3.918, 9.098], [5.44, 9.821, 7.588], [5.764, 9.775, 5.981], [8.961, 4.293, 8.738], [7.936, 1.003, 16.275], [5.61, 9.094, 11.816], [1.208, 1.508, 8.873], [3.611, 1.467, 6.062], [2.461, 5.691, 5.549], [8.421, 6.622, 15.084], [8.666, 0.412, 7.66], [9.681, 1.065, 10.896], [1.766, 6.825, 7.796], [1.153, 10.409, 9.206], [6.324, 6.992, 7.735], [8.042, 4.435, 10.103], [9.125, 10.471, 15.794], [6.371, 1.542, 8.53], [6.106, 6.777, 6.13], [7.096, 2.134, 13.878], [8.414, 3.063, 7.808], [5.112, 5.533, 5.726], [2.268, 9.652, 10.08], [1.471, 6.856, 6.187], [4.456, 0.944, 9.988], [2.613, 7.474, 11.708], [4.819, 0.511, 5.386], [2.334, 5.715, 9.97], [8.879, 8.308, 7.066], [5.924, 5.979, 10.088], [3.632, 4.993, 7.773], [3.628, 3.132, 5.74], [9.55, 9.502, 16.995], [0.24, 2.292, 11.128], [2.562, 9.103, 11.62], [5.985, 8.507, 10.276], [1.202, 9.896, 6.132], [1.726, 8.403, 5.653], [6.444, 4.559, 10.601], [1.096, 9.805, 7.737], [4.09, 7.516, 8.816], [7.354, 10.024, 5.654], [0.023, 0.893, 15.624], [2.674, 3.005, 10.304], [1.11, 2.817, 9.83], [10.402, 6.494, 5.92], [4.112, 9.372, 23.18], [9.369, 9.367, 23.192], [5.259, 0.619, 23.614], [3.133, 6.398, 16.358], [1.734, 4.13, 19.892], [0.333, 2.367, 21.796], [7.498, 3.062, 17.669], [5.584, 5.871, 21.795], [5.255, 4.122, 23.61], [4.819, 2.124, 18.083], [4.108, 5.868, 23.18], [8.115, 2.367, 21.609], [7.925, 9.377, 19.482], [1.45, 0.619, 22.078], [7.113, 4.097, 19.969], [5.508, 3.47, 13.579], [6.793, 0.688, 19.897], [7.924, 6.009, 19.506], [0.336, 9.369, 21.797], [8.11, 5.87, 21.609], [9.232, 0.376, 19.317], [9.612, 5.428, 18.648], [4.264, 4.28, 19.366], [1.445, 7.618, 22.074], [8.013, 3.074, 15.588], [3.139, 2.475, 19.324], [1.785, 7.534, 20.004], [2.819, 0.624, 23.553], [2.888, 9.231, 19.34], [0.012, 7.613, 23.608], [5.631, 4.006, 17.73], [5.255, 7.619, 23.611], [1.725, 5.897, 17.796], [2.047, 0.64, 19.823], [8.073, 0.619, 23.571], [0.429, 4.077, 18.06], [4.11, 2.368, 23.182], [6.54, 5.925, 17.968], [2.858, 5.865, 21.591], [9.49, 3.133, 13.853], [1.446, 4.117, 22.075], [2.864, 9.38, 21.592], [1.557, 9.209, 17.92], [5.59, 9.372, 21.801], [5.742, 0.358, 17.229], [5.971, 3.467, 15.656], [2.815, 4.12, 23.548], [9.367, 2.364, 23.192], [0.33, 5.866, 21.792], [6.72, 7.634, 20.042], [8.07, 7.62, 23.566], [6.7, 4.12, 22.091], [0.012, 4.116, 23.61], [4.639, 7.68, 16.068], [2.862, 2.367, 21.592], [10.006, 2.688, 19.079], [2.816, 7.621, 23.543], [4.012, 4.748, 13.691], [2.932, 5.841, 19.534], [6.693, 9.145, 17.847], [9.364, 5.865, 23.191], [9.127, 7.799, 19.381], [8.069, 4.118, 23.565], [8.119, 9.377, 21.61], [8.13, 2.249, 19.475], [0.016, 0.616, 23.612], [4.098, 4.868, 16.755], [6.704, 0.62, 22.095], [10.013, 3.457, 16.386], [5.589, 2.369, 21.802], [6.7, 7.62, 22.092], [7.989, 5.036, 14.774], [4.273, 10.072, 18.252], [0.376, 2.601, 14.92], [9.66, 6.692, 16.077], [10.298, 10.244, 10.127], [1.895, 2.515, 17.814], [9.224, 0.444, 12.276], [9.924, 8.72, 12.538], [0.008, 7.563, 17.793], [8.961, 6.969, 13.544], [5.814, 8.469, 14.807], [8.628, 9.816, 14.378], [0.051, 6.74, 11.378], [5.842, 8.054, 13.037], [5.692, 7.564, 17.686], [7.181, 7.52, 15.575], [4.018, 7.326, 18.599], [9.074, 4.92, 12.714], [2.031, 5.97, 14.811], [7.646, 0.533, 13.274], [0.483, 0.672, 18.047]]}, "structure_after_r2SCAN": {"cell_angstrom": [10.5, 10.5, 29.0], "elements": "O O O Si O Si O Si O O O Si Si O Si O Si O O Si O O O Si Si O O O Si Si O Si O Si O Si O Si O Si O O Si O Si O O O O Si O O O O O O O O O O Si O Si O Si O O O O O Si O Hf Hf O Hf O O O O O O Hf O Hf Hf O Hf O Hf O O O O O Hf Hf Hf O O Hf O Hf O O O O Hf Hf O O O Hf O O O Hf O O Hf O O O Hf O O O O O O Hf O Hf O O O Hf O O Hf O O Hf O O Ga O O O O Y Y O Ga O O O Ga O O Y O Ga Y", "tags": "11101001101000111110100100000011100101010110010010110101001111001000111022211212212212111122111211121212112121212212112221222121211121221212122111111111111111111111", "positions_angstrom": [[4.082, 9.541, 11.886], [4.436, 2.233, 12.254], [5.74, 10.375, 15.091], [3.048, 6.274, 8.618], [6.722, 4.527, 12.185], [3.704, 4.766, 6.152], [3.866, 1.414, 7.663], [4.181, 2.376, 10.677], [1.388, 9.558, 12.569], [5.513, 8.206, 5.538], [5.348, 3.45, 10.159], [8.765, 9.824, 6.47], [5.03, 0.634, 8.48], [2.208, 0.648, 5.714], [2.348, 4.719, 13.564], [6.597, 10.374, 11.878], [5.65, 7.309, 9.196], [1.942, 3.278, 14.165], [8.487, 1.669, 9.987], [8.962, 6.721, 6.662], [1.347, 5.058, 12.267], [8.94, 5.704, 7.941], [10.147, 10.12, 5.626], [1.536, 6.334, 11.21], [7.987, 1.631, 8.457], [7.657, 6.452, 5.691], [0.04, 3.918, 9.098], [5.44, 9.821, 7.588], [5.764, 9.775, 5.981], [8.961, 4.293, 8.738], [7.955, 1.16, 16.2], [5.637, 9.104, 11.734], [1.205, 1.513, 8.858], [3.611, 1.467, 6.062], [2.461, 5.691, 5.549], [8.58, 6.792, 14.854], [8.666, 0.412, 7.66], [9.67, 1.104, 10.909], [1.766, 6.825, 7.796], [1.149, 10.417, 9.204], [6.324, 6.992, 7.735], [8.036, 4.451, 10.087], [9.068, 10.556, 15.707], [6.371, 1.542, 8.53], [6.106, 6.777, 6.13], [7.06, 2.191, 13.75], [8.414, 3.063, 7.808], [5.112, 5.533, 5.726], [2.265, 9.645, 10.059], [1.471, 6.856, 6.187], [4.442, 0.908, 9.97], [2.586, 7.468, 11.677], [4.819, 0.511, 5.386], [2.341, 5.695, 9.946], [8.879, 8.308, 7.066], [5.894, 5.966, 10.055], [3.632, 4.993, 7.773], [3.628, 3.132, 5.74], [9.42, 9.67, 17.02], [0.267, 2.292, 11.117], [2.573, 9.1, 11.598], [6.014, 8.524, 10.2], [1.202, 9.896, 6.132], [1.726, 8.403, 5.653], [6.431, 4.563, 10.584], [1.096, 9.805, 7.737], [4.09, 7.516, 8.816], [7.354, 10.024, 5.654], [-0.016, 0.903, 15.427], [2.685, 3.003, 10.282], [1.122, 2.82, 9.819], [10.402, 6.494, 5.92], [4.132, 9.543, 22.771], [9.389, 9.538, 22.783], [5.279, 0.79, 23.205], [3.183, 6.618, 16.01], [1.748, 4.299, 19.495], [0.352, 2.538, 21.386], [7.561, 3.336, 17.332], [5.604, 6.042, 21.386], [5.275, 4.293, 23.2], [4.866, 2.312, 17.746], [4.128, 6.04, 22.77], [8.135, 2.538, 21.2], [8.111, 9.571, 19.022], [1.47, 0.79, 21.668], [7.124, 4.267, 19.587], [5.446, 3.5, 13.419], [6.848, 0.848, 19.388], [7.985, 6.17, 19.121], [0.355, 9.54, 21.388], [8.13, 6.042, 21.199], [9.364, 0.617, 19.196], [9.641, 5.608, 18.187], [4.289, 4.446, 19.048], [1.464, 7.789, 21.664], [8.056, 3.242, 15.314], [3.185, 2.642, 18.953], [1.745, 7.693, 19.587], [2.838, 0.795, 23.144], [2.914, 9.388, 18.966], [0.032, 7.785, 23.198], [5.68, 4.215, 17.442], [5.274, 7.791, 23.201], [1.781, 6.062, 17.426], [2.09, 0.821, 19.454], [8.093, 0.791, 23.161], [0.492, 4.255, 17.659], [4.129, 2.54, 22.773], [6.554, 6.1, 17.654], [2.878, 6.037, 21.181], [9.469, 3.146, 13.565], [1.466, 4.288, 21.666], [2.883, 9.551, 21.183], [1.602, 9.414, 17.534], [5.61, 9.543, 21.391], [5.803, 0.544, 16.95], [5.992, 3.724, 15.376], [2.835, 4.292, 23.139], [9.386, 2.536, 22.783], [0.35, 6.037, 21.383], [6.745, 7.83, 19.592], [8.089, 7.791, 23.156], [6.72, 4.291, 21.682], [0.032, 4.287, 23.2], [4.724, 7.877, 15.874], [2.882, 2.538, 21.182], [10.044, 2.892, 18.684], [2.836, 7.792, 23.133], [3.919, 4.748, 13.22], [2.961, 5.991, 19.156], [6.748, 9.33, 17.495], [9.384, 6.036, 22.782], [9.198, 7.912, 19.148], [8.088, 4.29, 23.156], [8.139, 9.548, 21.2], [8.182, 2.427, 19.1], [0.036, 0.787, 23.203], [4.14, 5.111, 16.479], [6.724, 0.792, 21.685], [10.085, 3.519, 16.041], [5.609, 2.54, 21.392], [6.719, 7.791, 21.683], [8.247, 5.177, 14.64], [4.309, 10.234, 17.911], [0.359, 2.569, 14.608], [9.906, 7.045, 15.702], [10.296, 10.272, 10.146], [1.953, 2.683, 17.44], [9.174, 0.491, 12.274], [9.928, 8.821, 12.372], [0.126, 7.723, 17.58], [8.954, 7.081, 13.262], [5.97, 8.574, 14.665], [8.546, 9.844, 14.345], [0.032, 6.899, 11.123], [5.935, 8.052, 12.916], [5.732, 7.773, 17.575], [7.309, 7.583, 15.399], [4.036, 7.539, 18.37], [9.17, 5.011, 12.51], [2.092, 5.998, 14.531], [7.521, 0.53, 13.256], [0.52, 0.89, 17.792]]}, "run_times": ["melt and quench of 2 cells with the learned potential PET-MAD, 64 runs (164 atoms): 1,965 to 5,488 s each on 4 vCPUs (AMD EPYC, Intel Xeon).", "r²SCAN relaxation, 127 runs (164 atoms): 103 to 983 s each on 16 vCPUs (AMD EPYC, Intel Xeon).", "HSE06 single point, 4 runs (164 atoms): 441 to 606 s each on 16 vCPUs (AMD EPYC)."]}